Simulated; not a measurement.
{"formula": "Mn3PdN", "space_group": "Pm-3m", "property": "vacancy", "of": {"defect": "Mn vacancy", "charge": 0}, "method": {"name": "r²SCAN supercell, relaxed in a fixed cell", "program": "dft", "known_error": "In 25 pure metals the vacancy's energy was 0.3 eV from the measured one on average and up to 1.1 eV off; no alloy or metallic compound was checked, and of magnetic compounds only two oxides, whose O vacancies were 0.3 and 0.9 eV too high."}, "notes": ["It is in an antiferromagnetic supercell of 80 atoms that repeats every 11.2 Å.", "In the compound the chemical potential of Mn is at most its element's, and wherever it is lower, the vacancy costs less by as much.", "The remaining notes are on the crystal's structure and ground state.", "r²SCAN can give a metal moments that are too large, or that the real one lacks, and can choose the wrong order.", "r²SCAN's large moments on Mn made several metals' volumes over 5% too large in our tests."], "caution": "The crystal's structure or ground state is in some doubt; see the notes after the results.", "structure": {"cell": {"a": 3.98}, "sites": [["Mn", "3c", 0, 0.5, 0.5], ["Pd", "1a", 0, 0, 0], ["N", "1b", 0.5, 0.5, 0.5]], "relaxed_in": "r²SCAN", "starting_structure": "a measured one from the Crystallography Open Database"}, "values": {"formation_energy_with_its_atom_put_in_its_element_eV": 1.24, "the_same_with_no_atom_moved_eV": 1.62, "element_as": "antiferromagnetic δ-Mn (space group Im-3m, lower in r²SCAN than its usual form)", "change_of_net_moment_muB": 4.0}, "ground_state": {"method": "r²SCAN", "program": "dft", "energy_above_hull_meV_per_atom": 0, "magnetic_order": "antiferromagnetic"}, "notes_on_the_results": {"notes": ["A magnetic order or a slight distortion makes its Mn atoms unlike, and this is the cheapest that was calculated.", "Relaxing moves the nearest atoms: 2 N by 0.03 Å outwards.", "A learned potential (PET-OMat) gave DFT its first guesses, and found no other low minimum by pushing the atoms around this vacancy. Also relaxed: another Mn, 0.28 eV higher (its largest move is Mn's 0.12 Å). That comparison is only on the relaxation's coarser k-points.", "The remaining notes are on the crystal's structure and ground state.", "In its magnetic order, a distortion strains the crystal by up to 1.2% and shifts atoms by up to 0.05 Å, which is averaged out in the structure that is given."]}, "run_times": {"this_property": ["The learned potential PET-OMat, relaxations of a supercell with a vacancy (79 atoms, 2 defect positions): 46 s on 16 vCPUs (AMD EPYC).", "r²SCAN relaxation in a fixed cell, 3 runs (16 k-points, spin-polarised, 5 steps): from 72 s (80 atoms) to 1.7 min (79 atoms) on 16 vCPUs (AMD EPYC), summing to 4.5 min.", "r²SCAN single point, 4 runs (spin-polarised): from 12 s (10 atoms, 1,000 k-points) to 4.5 min (79 atoms, 5×5×5 k-mesh) on 16 vCPUs (AMD EPYC), summing to 7.0 min.", "r²SCAN single point (10 atoms, 128 k-points, spin-polarised): 9 s on 4 vCPUs (AMD EPYC).", "Together these used 3.3 vCPU-hours.", "Its runs, timed or not, include those on the perfect crystal, but not any shared ones behind its element's energy."]}}